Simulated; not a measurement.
{"formula": "Ca2ZnSnO5", "space_group": "Cmc2_1", "property": "Bader charges", "method": {"name": "r²SCAN, with Bader's analysis of the density", "program": "our DFT code", "known_error": "In our tests on over 100 crystals, our DFT code's and VASP's mean charges of an element differed by 0.01 e in the median, and by about 0.3 e at most, in perchlorates, where our DFT code's match a calculation with all the electrons."}, "notes": ["Sites are numbered by element in the order of the structure's list, and are given only where an element's atoms differ by 0.05 e or more.", "A Bader charge is not an oxidation state: in a salt it's usually smaller, and in an alloy it also counts how the atoms share the space.", "Our own script averages the atoms' charges, and gives any maximum of the density on a bond between two like atoms of a non-metal or metalloid to those atoms.", "The values leave out spin–orbit coupling.", "The remaining notes are on the crystal's structure and ground state.", "The gap in r²SCAN is typically 20 to 30% too narrow, by our tests."], "structure": {"cell": {"a": 3.209, "b": 13.548, "c": 10.451}, "sites": [["Ca", "4a", 0, 0.1138, 0], ["Ca", "4a", 0, 0.1216, 0.4506], ["Zn", "4a", 0, 0.4904, 0.2413], ["Sn", "4a", 0, 0.228, 0.7044], ["O", "4a", 0, 0.0773, 0.681], ["O", "4a", 0, 0.2747, 0.3356], ["O", "4a", 0, 0.2796, 0.0681], ["O", "4a", 0, 0.3748, 0.6699], ["O", "4a", 0, 0.4977, 0.9277]], "relaxed_in": "r²SCAN", "starting_structure": "a calculated one from the Alexandria database"}, "values": {"mean_charges_e": {"Ca": 1.57, "Zn": 1.27, "Sn": 2.47, "O": -1.38}, "charges_of_unlike_sites_e": {"O1": -1.32, "O2": -1.37, "O3": -1.39, "O4": -1.38, "O5": -1.43}, "mean_basin_volumes_Å3": {"Ca": 11.8, "Zn": 10.3, "Sn": 10.3, "O": 13.9}}, "ground_state": {"method": "r²SCAN", "program": "our DFT code", "energy_above_hull_meV_per_atom": 79, "magnetic_order": "none"}, "run_times": {"this_property": ["Our DFT code, r²SCAN single point with Bader charges (18 atoms, 180 k-points): 40 s on 4 vCPUs (AMD EPYC)."]}}